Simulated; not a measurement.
{"formula": "V3NiGa4", "space_group": "Pmn2_1", "property": "magnetic ground state among collinear orders", "method": {"name": "r²SCAN", "program": "dft", "known_error": "On metals of V to Ni other than oxides and halides in our tests, it told rightly whether a magnet has a net moment or is an antiferromagnet in 82 of 96, made strong magnets' net moments 14% too large on average, and gave moments to 13 of 22 that have no magnetic order. Its competing phases and elements may have used any of our builds. Put on one zero, their energies agreed within 0.13 meV per atom in nine of ten, but about one magnetic run in fifty ended in another state."}, "notes": ["The moments are spins alone, and a site's is that within a sphere whose radius is about 0.4 of its atom's shortest bond.", "A label such as V1 counts that element's sites, in the structure's order.", "Plain r²SCAN's moments in the antiferromagnetic metals that we tested were about right where the measured ones are large, but 1 to 2 μB too high where those are about 2 μB or less. Plain r²SCAN also gives moments, small or large, to many metals that have no magnetic order.", "r²SCAN's large moments on V made several metals' volumes over 5% too large in our tests."], "caution": "Some of these results are doubtful; see the notes after them.", "values": {"magnetic_order": "antiferromagnetic", "kind_of_order_is_decided_in_this_method": true, "net_moment_μB_per_formula_unit": 0.0, "site_moments_μB": {"V1": [1.29, -1.29], "V2": [1.56, -1.56], "Ni": [0.06, -0.06]}, "list_of_orders": [{"order": "the ground state's order (spins opposed in all of the V1–V2 pairs at 2.65 Å, all of the V2–V2 pairs at 2.78 Å and all of the V1–V2 pairs at 3.87 Å)", "energy_meV_per_magnetic_atom": -85}, {"order": "spins opposed in all of the V1–V2 pairs at 2.65 Å, all of the V2–V2 pairs at 2.78 Å and none of the V1–V2 pairs at 3.87 Å", "energy_meV_per_magnetic_atom": -57}, {"order": "spins opposed in all of the V1–V2 pairs at 2.65 Å, none of the V2–V2 pairs at 2.78 Å and none of the V1–V2 pairs at 3.87 Å (0.6 to 1.1 μB on V)", "energy_meV_per_magnetic_atom": -14.0}, {"order": "no moments", "energy_meV_per_magnetic_atom": 0}]}, "structure": {"cell": {"a": 8.532, "b": 5.255, "c": 4.952}, "sites": [["V", "2a", 0, 0.1714, 0], ["V", "4b", 0.2422, 0.6189, 0.3039], ["Ni", "2a", 0, 0.9046, 0.4571], ["Ga", "2a", 0, 0.3846, 0.5131], ["Ga", "2a", 0, 0.6575, 0.9842], ["Ga", "4b", 0.239, 0.8832, 0.7772]], "relaxed_in": "r²SCAN", "starting_structure": "a calculated one from the Alexandria database"}, "ground_state": {"method": "r²SCAN", "program": "dft", "energy_above_hull_meV_per_atom": 98}, "notes_on_the_results": {"notes": ["By their coarse meshes of k-points, the list's energies can be several meV off.", "Spins are opposed in all of the V1–V2 pairs at 2.65 Å and in all of the V2–V2 pairs at 2.78 Å. Only some starts reach its moments, and DFT often gives such a metal moments that the real one lacks, so this one's may not be real.", "This is the lowest state found from 28 collinear starts. The list's distances and energies, per V, are from rougher runs with fewer k-points, on one structure close to the final one. With the two compared states relaxed and with the full k-points, this state lies 65 meV per V below the state without moments. The list leaves out further states, from −3.6 up."]}}